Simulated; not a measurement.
{"formula": "Sc6MoO12", "space_group": "R-3", "property": "point defect", "of": {"defect": "Gd on Sc's site"}, "method": {"name": "HSE06 supercell at one k-point, with the atoms held where r²SCAN left them after a search in PBEsol, and corrected for its size, with the 4f electrons of Gd held in the core, as many as Gd³⁺ has", "program": "VASP 6.6.1, with our DFT code for the band gap and the permittivities, and pydefect 0.10.1 for the correction", "known_error": "This sort of defect wasn't checked systematically, but donors' levels deeper than 0.1 eV were 0.3 eV from measured ones on average, and anion vacancies' 0.5 eV; any level at which the 4f shell of Gd gains or loses an electron is missing, and so is any charge that needs one."}, "notes": ["Charges from +4 to −2 were calculated, in a supercell of 114 atoms whose images lie 11.0 Å apart. There, at one mean-value k-point, away from Γ, VASP relaxed 23 defect structures with PBEsol, and then, with r²SCAN, the best at each charge that the defect held. A relaxation stops, often at its first step in the second functional, once it is predicted to gain under 4 meV more in the first or 8 meV in the second, and that gain is counted. One that runs out of steps may have up to 50 meV left. The size correction (after Kumagai and Oba) uses a static permittivity of 26 to 48 by axis.", "The 4f electrons of Gd are held in the core, so any band edge, level or trapping that they would bring is left out.", "An electron that might trap itself beside it wasn't sought. This Gd has no valence electron left to give once the defect's charge is 0, so at +2 and +4 the further holes are on the host's atoms. Only the nearest neighbours are listed, so longer bonds may be left out.", "In such a compound of Mo, HSE06's gap may be too wide as well as too narrow, and the levels' depths err with it.", "The remaining notes are on the crystal's structure and ground state.", "The gap in r²SCAN is typically 20 to 30% too narrow, by our tests."], "caution": "Some of these results are doubtful; see the notes after them.", "values": {"host_band_gap_eV": 3.8, "stable_charges": null, "transition_levels": [{"charges": "+4/+2", "above_valence_band_eV": null, "below_conduction_band_eV": null}, {"charges": "+2/0", "above_valence_band_eV": null, "below_conduction_band_eV": null}]}, "structure": {"cell": {"a": 9.228, "c": 8.729}, "sites": [["Sc", "18f", 0.0336, 0.2504, 0.6391], ["Mo", "3a", 0, 0, 0], ["O", "18f", 0.0251, 0.185, 0.8798], ["O", "18f", 0.0245, 0.217, 0.3946]], "relaxed_in": "r²SCAN", "starting_structure": "a calculated one from the Alexandria database"}, "ground_state": {"method": "r²SCAN", "program": "our DFT code", "energy_above_hull_meV_per_atom": 9, "magnetic_order": "none"}, "notes_on_the_results": {"notes": ["VASP then ran HSE06 on five of the defect's structures and on the perfect cell, with the atoms held. Those are the states that were stable in r²SCAN or might become so, and the hybrid hasn't tested any other charge. The valence-band top is the perfect cell's highest level, moved by r²SCAN's step from its k-point to the true top, and the gap of 3.8 eV is HSE06's by our DFT code.", "The study in r²SCAN has these doubts. At a charge of +4, but for the move of the valence-band top to HSE06's, holes are bound hardly more deeply than in the perfect crystal, if at all, and may lie on the host. So that charge isn't counted. At a charge of +2, but for the move of the valence-band top to HSE06's, holes are bound hardly more deeply than in the perfect crystal, if at all, and may lie on the host. So that charge isn't counted. Whether a charge more positive than 0 is stable isn't known, since that turns on an energy that this method can't give. The hybrid ran only on its structures, so a level beside a charge of +4 and +2 isn't settled here either.", "As the Fermi level rises through the gap, the defect's charge seems to go from +4 to +2, then 0. (+4/+2) isn't settled: at a charge of +3, its electron might trap itself in so polar a crystal, and no distortion that would trap it was calculated. Whatever that state's energy, the charges +4 and +2 cross 0.45 eV above the valence-band top and 3.35 eV below the conduction-band bottom. The charge of +2 may not be stable at all, since the state at a charge of +3 may lie lower. (+2/0) isn't settled, and came out 0.99 eV above the valence-band top and 2.81 eV below the conduction-band bottom. It takes more than one electron at once (negative U), and there the charge +1 lies 0.41 eV higher. No negative state was found to be stable in the gap.", "Counting from the valence-band top, the study from r²SCAN's energies, in the same gap, has (+4/+2) unsettled at 0.30 eV; (+2/0) at 0.84 eV. Not all of that study's levels are settled.", "At a charge of 0, it has 7 O at 2.18 to 2.44 Å, where Sc had 6 O at 2.03 to 2.21 Å. At a charge of +2, it has 7 O at 2.20 to 2.41 Å, where Sc had 6 O at 2.03 to 2.21 Å, and one O atom has moved 0.8 Å off its site, and two O have formed a bond of 1.51 Å. At a charge of +4, it has 7 O at 2.12 to 2.49 Å, where Sc had 6 O at 2.03 to 2.21 Å, and one O atom has moved 1.3 Å off its site, and two O have formed a bond of 1.46 Å.", "At a charge of +4, HSE06 leaves a force of 1.1 eV/Å, net of any in the perfect cell, on an atom, so that state might gain up to some tenths of an eV by relaxing."]}, "run_times": {"this_property": ["Our DFT code, r²SCAN single point (19 atoms, 54 k-points): 12 s on 4 vCPUs (Intel Xeon 6975P-C).", "Our DFT code, HSE06 single point with band energies (19 atoms, 54 k-points, bands at 6 k-points): 1.7 min on 16 vCPUs (AMD EPYC).", "Our DFT code, r²SCAN single point with band energies (19 atoms, 100 k-points, bands at 4 k-points): 14 s on 4 vCPUs (Intel Xeon Platinum 8488C).", "Our DFT code, r²SCAN DFPT Γ-point phonons, permittivity and Born charges with their ground state (19 atoms, 81 k-points, further k-points of its own for the field's response): 41 s on 16 vCPUs (AMD EPYC).", "pydefect, finite-size charge corrections, 35 runs: 2 to 4 s each on 4 vCPUs, summing to 98 s.", "Its runs, timed or not, include those on the perfect crystal, and the semilocal search for the defect's structures."]}}